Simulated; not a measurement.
{"formula": "YbPd5Al2", "space_group": "I4/mmm", "property": "plasma frequency and Fermi velocity", "method": {"name": "r²SCAN", "program": "The DFT code and BoltzTraP2 26.3.1", "known_error": "In our tests on 28 metals, its plasma frequencies missed the measured ones by 13% in the median and were mostly too high, most of all in the magnets Fe and FeSn, at 1.7 and 2.6 times the measured."}, "notes": ["BoltzTraP2 interpolated the bands from 9801 irreducible k-points. The sums over the Fermi surface are at 300 K, without spin–orbit coupling. The plasma frequency is Drude's, unscreened. All electrons are taken to have one mean free path λ, which isn't calculated. Correlations that make electrons heavier are left out.", "These are the figures of the magnetic order that is given, and can change much with that order.", "The remaining notes are on the crystal's structure and ground state.", "r²SCAN binds trivalent Yb too weakly, by about 0.6 eV for each Yb atom beyond its usual error, and divalent YbCl₂ by 0.4, in our tests against measurement. It also puts Yb's filled 4f levels too high, which narrows the gap of a compound of divalent Yb or closes it.", "r²SCAN can give a metal moments that are too large, or that the real one lacks, and can choose the wrong order."], "caution": "The crystal's structure or ground state is in some doubt; see the notes after the results.", "values": {"plasma_frequency_eV": 3.75, "rms_fermi_velocity_1e5_m_per_s": 2.67, "resistivity_times_mean_free_path_1e-16_ohm_m2": 15.3, "lowest_plasma_frequency_eV": 3.37, "highest_plasma_frequency_eV": 3.93, "resistivity_times_mean_free_path_along_best_axis_1e-16_ohm_m2": 14.8, "resistivity_times_mean_free_path_along_worst_axis_1e-16_ohm_m2": 16.2}, "structure": {"cell": {"a": 4.108, "c": 14.805}, "sites": [["Yb", "2a", 0, 0, 0], ["Pd", "2b", 0, 0, 0.5], ["Pd", "8g", 0, 0.5, 0.145], ["Al", "4e", 0, 0, 0.2528]], "relaxed_in": "r²SCAN", "starting_structure": "a guess, made by putting other elements into another crystal's structure, and relaxing or resizing it with learned potentials"}, "ground_state": {"method": "r²SCAN", "program": "dft", "energy_above_hull_meV_per_atom": 0, "magnetic_order": "antiferromagnetic", "kind_of_order_is_decided_in_this_method": false}, "notes_on_the_results": {"notes": ["The plasma frequency is 3.93 eV in the ab plane and 3.37 along c, with a root mean square of 3.75. On their own k-mesh, these sums have 1.18 states per eV and atom at the Fermi level.", "The resistivity times λ is 14.8 × 10⁻¹⁶ Ω m² in the ab plane and 16.2 along c, with a harmonic mean of 15.3.", "The remaining notes are on the crystal's structure and ground state.", "The magnetic order is undecided, since the lowest states are too close to rank with confidence."]}, "run_times": {"this_property": ["r²SCAN single point with band energies, 57 runs (16 atoms, 392 k-points, spin-polarised): from 16 s (bands at 44 k-points) to 70 s (bands at 327 k-points) on 16 vCPUs (AMD EPYC), summing to 43 min.", "BoltzTraP2, band interpolation and Boltzmann transport, 5 runs (16 atoms, 16 bands): from 8 s (44 irreducible k-points) to 27 s (1,360 irreducible k-points) on 4 vCPUs (Intel Xeon), summing to 78 s.", "BoltzTraP2, band interpolation and Boltzmann transport, 2 runs (16 atoms, 16 bands): 70 s (3,588 irreducible k-points) and 8.2 min (9,801 irreducible k-points) on 32 vCPUs.", "Together these used 16 vCPU-hours."]}}